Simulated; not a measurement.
{"formula": "Ho2ZrS5", "space_group": "Pnma", "property": "band gap under pressure", "method": {"name": "r²SCAN, from cells of slightly less and more volume with the shape and atoms relaxed, at 0 K", "program": "our DFT code", "known_error": "In our tests of r²SCAN on nine mostly stiff crystals without moments, the gap's dE/d ln V was on average 1.0 eV from the measured one and its dE/dP 7 meV per GPa, though a soft crystal's error per GPa can be many times that; none of those tests used our PAW files with 4f in the core."}, "notes": ["With 4f held in the core, the band edges are those of the other electrons, and the real crystal may have a 4f level between them.", "The remaining notes are on the crystal's structure and ground state.", "Ho is calculated as trivalent, with its 4f electrons held in the core, so their moment and levels are left out. Its PAW file is pslibrary's, regenerated with an added f projector that was set by agreement with VASP.", "The gap in r²SCAN is typically 20 to 30% too narrow, by our tests."], "structure": {"cell": {"a": 11.565, "b": 7.702, "c": 7.233}, "sites": [["Ho", "8d", 0.1794, 0.0028, 0.0189], ["Zr", "4c", 0.4943, 0.25, 0.078], ["S", "4c", 0.2086, 0.25, 0.3068], ["S", "4c", 0.3184, 0.25, 0.8291], ["S", "4c", 0.4974, 0.25, 0.4502], ["S", "8d", 0.0962, 0.0369, 0.6596]], "relaxed_in": "r²SCAN", "starting_structure": "a calculated one from the Materials Project"}, "values": {"gap_slope_with_pressure_meV_per_GPa": -15.9, "gap_slope_with_log_volume_eV": 1.47, "least_direct_gap_slope_with_log_volume_eV": 1.47, "hydrostatic_bulk_modulus_GPa": 92.1}, "ground_state": {"method": "r²SCAN", "program": "our DFT code", "energy_above_hull_meV_per_atom": 0, "band_gap_eV": 1.56, "magnetic_order_without_4f_moments": "none"}, "notes_on_the_results": {"notes": ["With 2% less and more volume (steps of 0.02 in ln V), and the shape and atoms relaxed, the pressure changes by +1.92 and −1.77 GPa, which is a bulk modulus of 92.1 GPa. Each 1% of volume changes a by 0.40%, b by 0.25% and c by 0.35%.", "The r²SCAN gap changes by −30 meV when squeezed and by +29 meV when stretched, so dE/d ln V is 1.47 eV and dE/dP is −15.9 meV per GPa.", "The gap stays direct, so the least direct gap has nearly the same slope."]}, "run_times": {"this_property": ["Our DFT code, r²SCAN relaxation in a fixed cell, 6 runs (32 atoms, 72 k-points): from 27 s to 55 s (both of those: 4 steps) on 16 vCPUs, summing to 4.0 min.", "Our DFT code, r²SCAN single point with band energies, 3 runs (32 atoms, 18 k-points, bands at 33 k-points): 13 to 27 s each on 16 vCPUs, summing to 64 s.", "Together these used 82 vCPU-minutes."]}}